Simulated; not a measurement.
{"formula": "Nb2PtSe2S4", "space_group": "C2/m", "property": "Bader charges", "method": {"name": "r²SCAN+rVV10, with Bader's analysis of the density", "program": "our DFT code", "known_error": "In our tests on over 100 crystals, our DFT code's and VASP's mean charges of an element differed by 0.01 e in the median, and by about 0.3 e at most, in perchlorates, where our DFT code's match a calculation with all the electrons."}, "notes": ["Sites are numbered by element in the order of the structure's list, and are given only where an element's atoms differ by 0.05 e or more.", "A Bader charge is not an oxidation state: in a salt it's usually smaller, and in an alloy it also counts how the atoms share the space.", "Our own script averages the atoms' charges, and gives any maximum of the density on a bond between two like atoms of a non-metal or metalloid to those atoms.", "Electrons between the atoms, as in an electride, count as an atom's unless the density has a maximum there.", "The values leave out spin–orbit coupling."], "structure": {"cell": {"a": 12.254, "b": 3.311, "c": 9.965, "beta": 115.24}, "sites": [["Pt", "2a", 0, 0, 0], ["Nb", "4i", 0.3196, 0, 0.7078], ["Se", "4i", 0.0017, 0, 0.2472], ["S", "4i", 0.2093, 0, 0.1247], ["S", "4i", 0.3322, 0, 0.4532]], "relaxed_in": "r²SCAN+rVV10", "starting_structure": "a calculated one from the Open Quantum Materials Database"}, "values": {"mean_charges_e": {"Pt": 0.06, "Nb": 1.86, "Se": -0.43, "S": -0.73}, "charges_of_unlike_sites_e": {"S1": -0.65, "S2": -0.8}, "mean_basin_volumes_Å3": {"Pt": 19.6, "Nb": 12.0, "Se": 24.9, "S": 22.4}}, "ground_state": {"method": "r²SCAN+rVV10", "program": "our DFT code", "energy_above_hull_meV_per_atom": 30, "magnetic_order": "none"}, "run_times": {"this_property": ["Our DFT code, r²SCAN+rVV10 single point with Bader charges (9 atoms, 480 k-points): 12 s on 16 vCPUs (AMD EPYC)."]}}